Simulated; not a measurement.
{"formula": "CsNa2PuI6", "space_group": "R3", "property": "band gap", "method": {"name": "HSE06, without phonons or spin–orbit coupling", "program": "dft", "known_error": "We have no test on such magnets, and in our tests on four magnetic dioxides of actinides HSE06 missed the measured gap by 0.3 eV on average."}, "notes": ["The least direct gap is taken within one spin.", "Spin–orbit coupling, which is left out, splits a partly filled f shell, and may change this gap markedly.", "Coordinates of k are in the reciprocal axes of the conventional cell.", "The remaining notes are on the crystal's structure and ground state.", "A partly filled 5f shell has several states in r²SCAN, and a calculation can end in one that is up to 0.1 eV per atom above the lowest, with another gap and another ranking of the magnetic orders.", "r²SCAN puts the filled 5f levels of plutonium too high and the empty ones too low, so the real gap may be much wider than r²SCAN's, as it was by 1.5 to 2 eV in our tests of three dioxides.", "r²SCAN+rVV10 can choose the wrong magnetic order, or give one to a crystal that really has none."], "caution": "The crystal's structure or ground state is in some doubt; see the notes after the results.", "values": {"band_gap_eV": 2.83, "gap_type": "indirect", "valence_top_at": "Γ", "conduction_bottom_at": "zone-boundary point k = (0, 0.5, 1)", "least_direct_gap_eV": 2.89, "least_direct_gap_at": "Γ", "band_gap_with_spin_orbit_eV": null}, "structure": {"cell": {"a": 8.154, "c": 22.4}, "sites": [["Cs", "3a", 0, 0, 0], ["Na", "3a", 0, 0, 0.2043], ["Na", "3a", 0, 0, 0.7257], ["Pu", "3a", 0, 0, 0.537], ["I", "9b", -0.0001, 0.3262, 0.4633], ["I", "9b", 0.1077, 0.769, 0.2934]], "relaxed_in": "r²SCAN+rVV10", "starting_structure": "a calculated one from the Alexandria database"}, "ground_state": {"method": "r²SCAN+rVV10", "program": "dft", "energy_above_hull_meV_per_atom": 45, "band_gap_eV": 1.02, "band_gap_with_spin_orbit_eV": 0.89, "magnetic_order": "ferromagnetic", "kind_of_order_is_decided_in_this_method": false}, "notes_on_the_results": {"notes": ["Both edges belong to the majority spin.", "HSE06 with spin–orbit coupling isn't set up here for magnets. The change that the coupling makes in r²SCAN+rVV10 would leave a gap of 2.70 eV, but what it does to this partly filled shell there needn't hold in HSE06.", "The remaining notes are on the crystal's structure and ground state.", "The ground state's moments on plutonium are the spins alone, without the orbital moments that spin–orbit coupling brings. The real moments on plutonium, and their order, may be quite different, or they may vanish.", "The magnetic order is undecided, since the lowest states are too close to rank with confidence.", "A distortion to a lower symmetry strains the crystal by up to 0.3% and shifts atoms by up to 0.03 Å, which is averaged out in the structure that is given."]}, "run_times": {"this_property": ["HSE06 single point with band energies, 2 runs (10 atoms, 3×3×3 k-mesh, bands at 8 k-points, spin-polarised): 8.9 to 11 min each on 32 vCPUs (Intel Xeon).", "PBEsol+U single point, 2 runs (10 atoms, 8 k-points, spin-polarised): 24 s to 3.3 min each on 4 vCPUs (Intel Xeon).", "PBEsol+U search for the lowest filling of the orbitals (10 atoms, 8 k-points, spin-polarised, light settings): 4.5 min on 4 vCPUs (Intel Xeon).", "Together these used 11 vCPU-hours."]}}